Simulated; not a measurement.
{"material": "amorphous Sc₀.₆Nb₀.₄O₁.₉ on GaN", "family": "amorphous insulators on GaN and silicon carbide", "design": {"channel": "GaN", "host": "Sc", "guest": "Nb", "share": 0.4, "nitrogen": 0}, "what": "one cell of amorphous Sc₀.₆Nb₀.₄O₁.₉", "formula": "Nb14Sc22O68", "method": "Quenched from the melt with the learned potential PET-MAD, which also gave the vibrations, and relaxed with its cell in r²SCAN (our DFT code). The gap with vibrations is from one snapshot, so its difference from the gap at rest is noisy. A gap is at Γ. It passes over one filled level for every 20 anions, and up to as many empty ones that are spread over fewer than ten atoms. Our DFT code is version 0.2.0, and VASP is version 6.6.1, in our patched build r10. PET-MAD gives forces in two ways, as the gradient of its energy and by a quicker direct prediction, which needn't agree with it. This cell was quenched with the gradient, and the glasses in the method's own check against measurements with the direct forces. The optical permittivity is from r²SCAN in VASP.", "check_against_measurements": {"summary": "Barriers for holes were compared with 18 photoemission values from three groups, mostly of simple oxides on GaN. A change of insulator within one group's values was 0.63 eV off, against 1.03 eV for predicting no change, but among the metal oxides alone it was hardly better than predicting no change. Barriers for electrons failed the same check (1.6 eV off, no better than no change), and oxynitrides, the interface's own dipole and the other properties are unchecked.", "properties": {"barrier for holes": {"bar": "missed, with an error in a change of 0.63 eV, where 0.5 was allowed and predicting no change gives 1.03", "least_change_taken_as_resolved": "0.65 eV"}}, "failed": {"barrier for electrons": "an error in a change of 1.63 eV, against a bar of 0.50 and 1.60 for predicting no change"}}, "known_limit": "Against 12 measured cases on GaN and SiC, ten of this method's conduction edges were within about 0.8 eV, as often high as low. MgO's was about 3 eV too low, and that of an oxide of Al and Ti 1.5 eV too high. So a change in the barrier for electrons between insulators was no better than predicting none.", "caveats": ["By our own rule, a cell is partly crystallised if its cations' strongest Bragg peak is over half a perfect crystal's. Glassy ones have 0.15 to 0.4 of it, and some lie between.", "The hybrid's gaps of these glasses can miss those of real films by about 2 eV either way. Silica's is 9.9 eV against a measured 8.9 (Afanas'ev and Stesmans, 2000), and MgO's barriers on GaN are 2.3 eV for holes and 0.1 for electrons, against a measured 1.2 and 2.8 (Supardan and colleagues, 2019)."], "quench_ps": 14.1, "partly_crystallised": false, "density_g_cm3": 4.124, "optical_permittivity_zz": 4.342, "gap_ev": {"r2scan": 3.617, "hse06": 4.656, "dielectric_dependent_pbe0": 5.248, "dielectric_dependent_pbe0_with_vibrations": 5.182}, "cations": {"Nb": {"anions_around": 5.857, "median_bond_angstrom": 1.977}, "Sc": {"anions_around": 6.091, "median_bond_angstrom": 2.12}}, "largest_force_left_ev_angstrom": 0.034, "structure_from_learned_potential": {"lattice_angstrom": [[11.143, 0.0, 0.0], [0.0, 11.143, 0.0], [0.0, 0.0, 11.143]], "sites_fractional": [["O", 0.3726, 0.7886, 0.23], ["Nb", 0.6015, 0.0663, 0.6932], ["Sc", 0.7964, 0.7377, 0.3061], ["O", 0.3328, 0.1521, 0.1636], ["Nb", 0.2418, 0.1413, 0.0285], ["O", 0.0164, 0.2093, 0.5279], ["O", 0.001, 0.5345, 0.1809], ["Nb", 0.8906, 0.2696, 0.3874], ["O", 0.0813, 0.139, 0.0665], ["O", 0.4335, 0.2114, 0.4153], ["Sc", 0.9232, 0.1815, 0.1335], ["O", 0.757, 0.0161, 0.6451], ["O", 0.1978, 0.9883, 0.2829], ["O", 0.2286, 0.6772, 0.9991], ["Sc", 0.0843, 0.918, 0.8339], ["Sc", 0.1057, 0.3807, 0.5524], ["O", 0.1068, 0.7259, 0.7634], ["O", 0.5353, 0.9864, 0.2715], ["Sc", 0.8405, 0.8612, 0.02], ["O", 0.6867, 0.8255, 0.4555], ["O", 0.9734, 0.5735, 0.9454], ["Sc", 0.6133, 0.2464, 0.448], ["O", 0.1332, 0.7272, 0.2332], ["O", 0.0091, 0.8446, 0.9745], ["O", 0.9424, 0.6841, 0.4229], ["O", 0.7353, 0.5499, 0.9253], ["O", 0.7757, 0.3109, 0.5226], ["O", 0.4182, 0.5365, 0.2408], ["O", 0.6183, 0.7057, 0.2457], ["O", 0.4036, 0.1269, 0.9146], ["Sc", 0.7382, 0.3505, 0.705], ["Sc", 0.3685, 0.6646, 0.1106], ["Sc", 0.5139, 0.8076, 0.3592], ["O", 0.0534, 0.5536, 0.5912], ["O", 0.5113, 0.6356, 0.0041], ["O", 0.9903, 0.1535, 0.3022], ["O", 0.9933, 0.9168, 0.682], ["Sc", 0.0481, 0.6859, 0.0722], ["O", 0.6826, 0.4706, 0.1311], ["Sc", 0.0699, 0.5743, 0.3404], ["O", 0.5922, 0.0532, 0.5052], ["O", 0.2401, 0.6589, 0.4221], ["O", 0.5748, 0.3985, 0.3645], ["O", 0.8588, 0.3259, 0.2333], ["O", 0.4652, 0.4718, 0.7741], ["Sc", 0.5819, 0.7908, 0.9114], ["Nb", 0.0118, 0.2563, 0.8572], ["O", 0.6213, 0.1696, 0.1145], ["Sc", 0.3094, 0.3824, 0.8218], ["Sc", 0.9305, 0.0802, 0.654], ["Nb", 0.7642, 0.6329, 0.7748], ["O", 0.2332, 0.9871, 0.9529], ["Sc", 0.5578, 0.2241, 0.9601], ["Sc", 0.0391, 0.5475, 0.7793], ["O", 0.2507, 0.8935, 0.7492], ["Nb", 0.7424, 0.9846, 0.4495], ["O", 0.8653, 0.6978, 0.6521], ["O", 0.4081, 0.0669, 0.6797], ["Sc", 0.0256, 0.7629, 0.5853], ["Sc", 0.083, 0.0511, 0.42], ["O", 0.6399, 0.9038, 0.0478], ["O", 0.7422, 0.1492, 0.3553], ["O", 0.6551, 0.351, 0.8713], ["O", 0.2713, 0.302, 0.6548], ["Sc", 0.5066, 0.5827, 0.6229], ["Nb", 0.2688, 0.7048, 0.8205], ["O", 0.867, 0.7338, 0.139], ["O", 0.7652, 0.7838, 0.8702], ["Nb", 0.3711, 0.9705, 0.8347], ["O", 0.9262, 0.3127, 0.9943], ["O", 0.5583, 0.2378, 0.6334], ["Sc", 0.8565, 0.5478, 0.5274], ["Nb", 0.3658, 0.1937, 0.5712], ["O", 0.8307, 0.0399, 0.0813], ["Nb", 0.2287, 0.8286, 0.3387], ["Nb", 0.6675, 0.0189, 0.1661], ["Nb", 0.351, 0.5295, 0.4038], ["O", 0.5922, 0.6613, 0.7806], ["O", 0.8743, 0.2321, 0.7572], ["O", 0.0522, 0.1004, 0.8091], ["O", 0.9653, 0.4225, 0.4276], ["Nb", 0.5602, 0.493, 0.9134], ["O", 0.3946, 0.8168, 0.9131], ["O", 0.7752, 0.9298, 0.2806], ["Sc", 0.8679, 0.4797, 0.0689], ["O", 0.4822, 0.6492, 0.4509], ["O", 0.2466, 0.1123, 0.4898], ["O", 0.7537, 0.5632, 0.3665], ["O", 0.5406, 0.9272, 0.7856], ["Nb", 0.6165, 0.5287, 0.269], ["O", 0.8653, 0.4824, 0.7364], ["O", 0.3682, 0.9002, 0.4225], ["O", 0.9084, 0.0049, 0.4795], ["O", 0.1148, 0.8695, 0.4641], ["O", 0.3705, 0.6857, 0.6969], ["O", 0.45, 0.3789, 0.9791], ["O", 0.0755, 0.3667, 0.7505], ["Sc", 0.3699, 0.0621, 0.3232], ["O", 0.2027, 0.2786, 0.9281], ["O", 0.6854, 0.527, 0.6306], ["O", 0.2265, 0.5351, 0.8165], ["O", 0.6511, 0.1309, 0.8331], ["O", 0.4043, 0.4537, 0.5404], ["O", 0.2019, 0.4351, 0.4012]]}, "structure_after_r2scan": {"lattice_angstrom": [[11.298, -0.037, -0.357], [-0.037, 11.164, 0.166], [-0.357, 0.166, 10.798]], "sites_fractional": [["O", 0.3583, 0.7934, 0.2393], ["Nb", 0.5995, 0.067, 0.6877], ["Sc", 0.7907, 0.7346, 0.2964], ["O", 0.3321, 0.149, 0.1744], ["Nb", 0.2438, 0.1335, 0.0325], ["O", 0.013, 0.2029, 0.5298], ["O", 0.0091, 0.5402, 0.1847], ["Nb", 0.8915, 0.2701, 0.3811], ["O", 0.0747, 0.1327, 0.0427], ["O", 0.4435, 0.2152, 0.4088], ["Sc", 0.9234, 0.1736, 0.1251], ["O", 0.7578, 0.0319, 0.6438], ["O", 0.2009, 0.9916, 0.2939], ["O", 0.2246, 0.6944, 0.9994], ["Sc", 0.0924, 0.9211, 0.8461], ["Sc", 0.1073, 0.3704, 0.5593], ["O", 0.1125, 0.7384, 0.7466], ["O", 0.5348, 0.974, 0.2665], ["Sc", 0.8374, 0.8637, 0.0061], ["O", 0.6839, 0.8223, 0.4655], ["O", 0.9722, 0.5852, 0.9377], ["Sc", 0.6213, 0.2456, 0.4411], ["O", 0.1138, 0.7459, 0.249], ["O", 0.0077, 0.8524, 0.9825], ["O", 0.9301, 0.69, 0.4253], ["O", 0.7459, 0.545, 0.9374], ["O", 0.7838, 0.3255, 0.5162], ["O", 0.405, 0.5417, 0.2294], ["O", 0.6008, 0.7059, 0.2424], ["O", 0.3953, 0.1311, 0.9198], ["Sc", 0.7454, 0.3388, 0.7103], ["Sc", 0.3757, 0.6908, 0.101], ["Sc", 0.5093, 0.8027, 0.3679], ["O", 0.0515, 0.5377, 0.5798], ["O", 0.5087, 0.6354, 0.9969], ["O", 0.9907, 0.1513, 0.3011], ["O", 0.9665, 0.9185, 0.7155], ["Sc", 0.0504, 0.6933, 0.0741], ["O", 0.6461, 0.4601, 0.1138], ["Sc", 0.0675, 0.5819, 0.3585], ["O", 0.589, 0.048, 0.4966], ["O", 0.2431, 0.6498, 0.4219], ["O", 0.572, 0.4008, 0.3595], ["O", 0.8531, 0.3204, 0.217], ["O", 0.4593, 0.4631, 0.7759], ["Sc", 0.578, 0.7837, 0.8919], ["Nb", 0.0283, 0.2531, 0.8679], ["O", 0.6195, 0.1607, 0.1177], ["Sc", 0.3085, 0.3887, 0.8332], ["Sc", 0.9329, 0.0852, 0.6612], ["Nb", 0.7704, 0.62, 0.7782], ["O", 0.2454, 0.9785, 0.9617], ["Sc", 0.5548, 0.2249, 0.9578], ["Sc", 0.0368, 0.5569, 0.7685], ["O", 0.2494, 0.916, 0.7374], ["Nb", 0.7419, 0.9787, 0.4555], ["O", 0.8855, 0.679, 0.667], ["O", 0.4141, 0.099, 0.6821], ["Sc", 0.9917, 0.8033, 0.5815], ["Sc", 0.0946, 0.0565, 0.428], ["O", 0.6338, 0.8949, 0.0331], ["O", 0.7532, 0.1459, 0.3688], ["O", 0.6553, 0.351, 0.8701], ["O", 0.2668, 0.3129, 0.6619], ["Sc", 0.5066, 0.5665, 0.629], ["Nb", 0.2707, 0.709, 0.8109], ["O", 0.8577, 0.7335, 0.1318], ["O", 0.7584, 0.7796, 0.856], ["Nb", 0.372, 0.9797, 0.829], ["O", 0.9397, 0.3178, 0.9956], ["O", 0.5768, 0.2433, 0.6255], ["Sc", 0.8552, 0.5354, 0.5244], ["Nb", 0.3754, 0.2335, 0.5661], ["O", 0.8226, 0.0347, 0.0782], ["Nb", 0.2272, 0.8301, 0.3526], ["Nb", 0.6611, 0.0048, 0.1579], ["Nb", 0.3474, 0.5208, 0.3936], ["O", 0.5959, 0.6384, 0.7854], ["O", 0.8802, 0.2228, 0.7684], ["O", 0.0746, 0.1061, 0.7994], ["O", 0.965, 0.42, 0.4149], ["Nb", 0.5677, 0.4911, 0.9252], ["O", 0.3968, 0.8198, 0.9118], ["O", 0.7709, 0.9256, 0.283], ["Sc", 0.8835, 0.4771, 0.0661], ["O", 0.4759, 0.6353, 0.4529], ["O", 0.2538, 0.1418, 0.4858], ["O", 0.7524, 0.5569, 0.3483], ["O", 0.5284, 0.9233, 0.7646], ["Nb", 0.6045, 0.5277, 0.2566], ["O", 0.8669, 0.4696, 0.7423], ["O", 0.3758, 0.8965, 0.4398], ["O", 0.9137, 0.9763, 0.4913], ["O", 0.1265, 0.8753, 0.4842], ["O", 0.3739, 0.6847, 0.6947], ["O", 0.4533, 0.3739, 0.9821], ["O", 0.0776, 0.3712, 0.7588], ["Sc", 0.3792, 0.0586, 0.3404], ["O", 0.2088, 0.2817, 0.9426], ["O", 0.6895, 0.5317, 0.6265], ["O", 0.2259, 0.5438, 0.8219], ["O", 0.6443, 0.1224, 0.8392], ["O", 0.4138, 0.4236, 0.5312], ["O", 0.2031, 0.4292, 0.404]]}, "run_times": ["r²SCAN and HSE06 on the channel's crystal in our DFT code (4 atoms): 11 s on 16 vCPUs (Intel Xeon).", "melt and quench of the insulator on the channel with PET-MAD, 10 runs (287 atoms): 770 to 1,794 s each on 16 vCPUs (AMD EPYC, Intel Xeon).", "r²SCAN relaxation of the stack in our DFT code, 10 runs (377 atoms): 385 to 1,036 s each on 16 vCPUs (AMD EPYC, Intel Xeon).", "melt, quench and vibrations of the glass with PET-MAD, on its energy's gradient, 6 runs (104 atoms): 3,013 to 3,634 s each on 4 vCPUs (AMD EPYC).", "r²SCAN relaxation of the glass in our DFT code, 6 runs (104 atoms): 134 to 355 s each on 16 vCPUs (AMD EPYC, Intel Xeon).", "levels of the glass in our DFT code, once with HSE06 and twice with dielectric-dependent PBE0, 6 runs (104 atoms): 262 to 483 s each on 16 vCPUs (AMD EPYC, Intel Xeon)."]}